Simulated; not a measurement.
{"formula": "BiSbS3", "space_group": "Pnma", "property": "relaxed structure and formation energy", "method": {"name": "r²SCAN+rVV10", "program": "dft", "known_error": "On layered crystals in our tests, it missed measured formation enthalpies by 0.08 eV per atom and volumes by 1.9% on average. Its competing phases and elements may have used any of our builds. Put on one zero, their energies agreed within 0.13 meV per atom in nine of ten, but about one magnetic run in fifty ended in another state."}, "notes": ["A learned potential took the relaxation's first steps, and DFT finished it. No distortion of lower symmetry was looked for, except any that an order of spins or orbitals brings, so the crystal may be unstable against one.", "The values with spin–orbit coupling rest on a further run, with no atom moved. All the others leave it out. In our tests on four compounds of Pb, formation energies lay 0.12 eV per atom below measured enthalpies on average without the coupling, and 0.03 below with it.", "The hull is built from a list of measured and predicted phases of these elements, in the same method. Most of those were relaxed by a learned potential and then loosely by DFT, which in a few left the potential's cell as it was.", "Without spin–orbit coupling, which lowers free atoms of Tl, Pb, Bi and Po, the cohesive energy is too high.", "A label such as S1 counts that element's sites, in the structure's order.", "Our list of phases has no other structure of this formula, so none was compared.", "The relaxed crystal is itself among the listed phases, one from the Materials Project.", "Without spin–orbit coupling, the gap in r²SCAN+rVV10 of a compound of Pb, Bi or Po can be far wider than the real one, as it is in PbTe and Bi₂Te₃.", "With spin–orbit coupling a gap in r²SCAN+rVV10 is usually too narrow, so it needn't be nearer the real one than the gap without."], "structure": {"cell": {"a": 11.317, "b": 3.932, "c": 11.14}, "sites": [["Bi", "4c", 0.0083, 0.25, 0.1695], ["Sb", "4c", 0.3481, 0.25, 0.9595], ["S", "4c", 0.0501, 0.25, 0.624], ["S", "4c", 0.2069, 0.25, 0.3097], ["S", "4c", 0.3775, 0.25, 0.56]], "relaxed_in": "r²SCAN+rVV10", "before_relaxation": {"source": "a calculated one from the Materials Project", "space_group": "Pnma", "cell": {"a": 11.868, "b": 3.969, "c": 11.206}, "sites": [["Bi", "4c", 0.0157, 0.25, 0.1698], ["Sb", "4c", 0.3538, 0.25, 0.9618], ["S", "4c", 0.0463, 0.25, 0.6254], ["S", "4c", 0.2023, 0.25, 0.3132], ["S", "4c", 0.3775, 0.25, 0.5562]]}}, "values": {"formation_energy_eV_per_atom": -0.384, "energy_above_hull_meV_per_atom": 2, "cohesive_energy_eV_per_atom": 3.3, "band_gap_eV": 1.34, "gap_is_direct": false, "least_direct_gap_eV": 1.44, "density_g_per_cm3": 5.72, "volume_Å3_per_atom": 24.79, "magnetic_order": "none", "formation_energy_with_spin_orbit_eV_per_atom": -0.318, "band_gap_with_spin_orbit_eV": 1.04, "least_direct_gap_with_spin_orbit_eV": 1.12, "dimensions_of_bonding": 2, "is_polar": false, "nearest_neighbours_Å": {"Sb–S": 2.47, "Bi–S": 2.65}, "neighbours": {"Bi": "7 S at 2.65 to 3.42 Å", "Sb": "5 S (1 at 2.47, 2 at 2.65 and 2 at 2.92 Å) [2 more S at 3.41 Å]", "S1": "3 Sb (1 at 2.47 and 2 at 2.92 Å) and 2 Bi at 3.10 Å", "S2": "2 Sb at 2.65 Å and 2 Bi at 2.74 and 3.42 Å", "S3": "3 Bi (2 at 2.65 and 1 at 2.95 Å)"}, "shortest_distances_of_other_pairs_Å": {"Bi–Bi": 3.93, "Sb–Sb": 3.93}, "lowest_mixture_of_other_formulas": [{"formula": "Bi2S3", "space_group": "Pnma", "share_of_atoms": 0.5, "formation_energy_eV_per_atom": -0.454, "structure_is_from": "the Materials Project"}, {"formula": "Sb2S3", "space_group": "Pnma", "share_of_atoms": 0.5, "formation_energy_eV_per_atom": -0.319, "structure_is_from": "the Materials Project"}], "energy_above_that_mixture_meV_per_atom": 2}, "notes_on_the_results": {"notes": ["Through its 7 S, Bi shares edges with 4 Bi and 3 Sb, and corners with 2 Bi and 4 Sb. Through its 5 S, Sb shares edges with 3 Bi and 4 Sb, and corners with 4 Bi.", "The strongest bonds, judged by their lengths, form layers, and the shortest contact between those is S–S at 3.39 Å.", "The formation energy is relative to rhombohedral Bi, rhombohedral Sb and orthorhombic S₈.", "No moments survive from a start with parallel spins.", "The band gap is indirect, from a point near k = (0.34, 0, 0) to Γ. At their nearest, the two edges' k-points lie 0.19 Å⁻¹ apart. The least direct gap lies at Γ. Here k is in the reciprocal axes of the conventional cell."]}, "run_times": {"relaxation_and_ground_state": ["r²SCAN+rVV10 single point, 2 runs (20 atoms): 10 s (12 k-points) and 78 s (20 k-points, spin-polarised) on 4 vCPUs.", "r²SCAN+rVV10 relaxation, 2 runs (20 atoms): 34 s (90 k-points, 5 steps) and 59 s (20 k-points, 11 steps) on 4 vCPUs (Intel Xeon 6975P-C).", "r²SCAN+rVV10 single point with band energies, 3 runs (20 atoms, 20 k-points): from 15 s (bands at 22 k-points) to 63 s (bands at 59 k-points) on 4 vCPUs, summing to 1.7 min.", "r²SCAN+rVV10+SOC single point with band energies (20 atoms, 12 k-points, bands at 14 k-points): 59 s on 4 vCPUs (Intel Xeon 6975P-C).", "r²SCAN+rVV10+SOC single point with band energies (20 atoms, 12 k-points, with a search for the band edges over many further k-points): 4 s on one H100 GPU.", "Together these used 23 vCPU-minutes and 4 s of an H100."]}}